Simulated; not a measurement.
{"formula": "Rb2Eu2BiSb", "space_group": "P4mm", "property": "refractive index and optical absorption", "method": {"name": "r²SCAN+rVV10 by independent particles, moved to HSE06's gap, without excitons, local fields, phonons or spin–orbit coupling", "program": "dft", "known_error": "In our test on PbTe, whose gap spin–orbit coupling nearly closes, this method falsely made it a solar cell of 28% efficiency."}, "notes": ["Spin–orbit coupling, which is left out, may change the gap and this spectrum.", "The onsets share the error of HSE06's gap. In our tests on three rock-salt chalcogenides of divalent europium, HSE06's gap was 1 to 1.5 eV narrower than the measured one, and we have no test on its other compounds.", "The remaining notes are on the crystal's structure and ground state.", "r²SCAN can make the volume of a compound of divalent Eu 5% too small.", "r²SCAN puts europium's filled 4f states too high, so the real gap may be much wider than r²SCAN's.", "The ground state's two gaps alone don't show whether spin–orbit coupling has inverted the bands.", "With spin–orbit coupling a gap in r²SCAN+rVV10 is usually too narrow, unless the bands are inverted, so it needn't be nearer the real one than the gap without.", "r²SCAN+rVV10 can choose the wrong magnetic order, or give one to a crystal that really has none."], "caution": "Some of these results are doubtful; see the notes after them.", "values": {"refractive_index_at_long_wavelengths": 2.49, "electronic_permittivity": 6.21, "refractive_index_at_589_nm": 2.27, "refractive_index_at_589_nm_by_polarisation": {"across c": 2.19, "along c": 2.44}, "birefringence_at_long_wavelengths": 0.151, "birefringence_at_589_nm": 0.256, "abbe_number": null, "onset_of_direct_absorption_at_1_per_μm_eV": 1.58, "onset_above_band_gap_eV": 0.11, "onset_of_direct_absorption_at_10_per_μm_eV": 1.74, "direct_absorption_at_589_nm_per_μm": 8.9, "efficiency_of_an_ideal_solar_cell_0.5_μm_thick_by_direct_absorption_percent": 28.4}, "structure": {"cell": {"a": 5.506, "c": 8.667}, "sites": [["Rb", "1a", 0, 0, 0], ["Rb", "1b", 0.5, 0.5, 0.2634], ["Eu", "2c", 0.5, 0, 0.637], ["Bi", "1a", 0, 0, 0.4249], ["Sb", "1b", 0.5, 0.5, 0.8379]], "relaxed_in": "r²SCAN+rVV10", "starting_structure": "a calculated one from the Open Quantum Materials Database"}, "ground_state": {"method": "r²SCAN+rVV10", "program": "dft", "energy_above_hull_meV_per_atom": 31, "magnetic_order": "ferromagnetic", "kind_of_order_is_decided_in_this_method": false}, "notes_on_the_results": {"notes": ["Spin–orbit coupling takes much of r²SCAN+rVV10's gap, so this spectrum, which lacks it, may be far from the real one.", "Every transition is moved up by 1.25 eV, which makes the least direct gap 1.54 eV, as in HSE06. The band gap in HSE06 is 1.47 eV, and without phonons nothing is absorbed between the two.", "The transition across r²SCAN+rVV10's least direct gap, at M, is weak: its Kane energy 2|p|²/m is 0.04 eV, as a mean over polarisations (0.06 across c and 0.00 along c). That is summed over the 4 transitions within about 0.03 eV of the lowest. The first transition at that point whose mean Kane energy is 1 eV or more lies 1.92 eV higher.", "The polarisations' onsets lie close together: their spread, from where one reaches 1 per μm to where all do, is 0.03 eV.", "Up to 9 eV, the mean ε₂, smoothed by 0.1 eV, has peaks of 4.0 at 1.9 eV, 11 at 4.6 eV and 2.7 at 7.8 eV.", "Light of 589 nm lies above the direct gap, so the index there is the real part of a complex one, which we haven't tested and which can change fast with the wavelength. The mean index doesn't rise from 656 nm to 486, where it is 2.84 and 2.54, so it has no Abbe number.", "Sunlight (AM1.5G) offers 30.1 mA/cm² above the band gap of 1.47 eV, of which a film 500 nm thick on a mirror, with no reflection at its front, absorbs 26.3 by direct transitions. With only the radiative loss of a perfect absorber with that gap, a film's efficiency would be 28.4%. That is as uncertain as the absorption near the edge.", "The shift exceeds the gap that it corrects, so the strength of the absorption near the edge is uncertain. Where that absorption is strong, the index is uncertain too, even at long wavelengths. In a magnet one shift for all transitions is crude, and those within an ion's own shell, which colour many such crystals, are missing. With Bi, spin–orbit coupling could lower the edge by anything from almost nothing to about 1.2 eV, and no value from this spectrum is corrected for that. If p, d or f levels of Bi and Sb form a band edge, spin–orbit coupling mixes them, which can brighten a weak or forbidden transition, though not one that parity forbids. r²SCAN+rVV10 misplaces the f levels of Eu, so the transitions from or to them are unreliable.", "The remaining notes are on the crystal's structure and ground state.", "The magnetic order is undecided, since the lowest states are too close to rank with confidence.", "The gap depends on the order: in r²SCAN+rVV10 and on the same k-points, another state, with opposed spins and no net moment, has a gap that is 0.11 eV wider."]}, "run_times": {"this_property": ["HSE06 single point with band energies (6 atoms, 32 k-points, bands at 2 k-points, spin-polarised): 50 s on 16 vCPUs (Intel Xeon).", "r²SCAN+rVV10 single point with independent-particle optics (6 atoms, 256 k-points, 116 bands, k·p interpolation between the k-points, spin-polarised): 4.2 min on 4 vCPUs (Intel Xeon).", "r²SCAN+rVV10 single point with independent-particle optics (6 atoms, 256 k-points, 1 k-point for the optics, 34 empty bands, spin-polarised): 3.8 min on 4 vCPUs (Intel Xeon).", "Together these used 45 vCPU-minutes."]}}